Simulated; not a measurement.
{"material": "VPt₂ on CdTe(110)", "family": "metallic compounds on III–V and II–VI semiconductors", "design": {"semiconductor": "CdTe", "face": "(110)", "contact": "VPt2"}, "name": "VPt₂ on CdTe(110)", "semiconductor": "CdTe", "semiconductor_face": "(110)", "contact": "VPt2", "contact_structure": "relaxed from COD 1538092", "contact_space_group": "Immm", "spin": "none, so any magnetic order is left out", "terminating_element": null, "segregated_element": null, "method": "Periodic cells of alternating semiconductor and contact, each with two interfaces and its own orientation of the contact, which takes the strain. The learned potential PET-MAD chose each cell's endings and arrangement. Our DFT code then relaxed all but the semiconductor's middle in r²SCAN (PAW, 480 eV). A barrier joins r²SCAN's Fermi level to the bulk's HSE06 band edges through the electrostatic potential in that middle, with spin–orbit coupling in the valence edge. It and the interface energy are means of the cell's two interfaces. The interface energy is against the bulk semiconductor and the strained contact, whose strain energy is the learned potential's, at the chemical potentials given, which are in the middle of any range that is left free, and against the pure element for any added atoms. That with no reservoir has each cell at the potentials that favour it least, of those that the two crystals allow. A relaxation has settled once its forces are under 0.12 eV/Å and the next step promises under 0.03 eV, or once they are under 0.35 eV/Å and two steps have gained under 0.03 eV.", "check_against_measurements": {"summary": "This method failed its comparison with measurements on such contacts. Against 47 published barriers of cleanly laid contacts on III–V crystals, nearly all pure metals and two on an antimony-covered face, it was 0.30 eV off (root mean square), and 0.19 eV too low on average. The difference between two contacts on one crystal was 0.22 eV off, which is worse than the 0.17 eV of predicting none, though the difference between two semiconductors under one metal did beat that. These compounds, the ordered alloys and interface energies are unchecked. So these values are this method's, and aren't known to be a real contact's.", "properties": {}}, "notes": ["every interface is clean and at 0 K; the search lets the outer 3 to 4 Å of each crystal mix, which for a reactive metal can take up most or all of the contact, as that may be only 11 Å thick", "the search is short and can miss the lowest arrangement, and the barriers have no image lowering or band bending", "the k-mesh is shifted to leave out the zone's centre, so states at a band's very edge aren't sampled; a negative barrier means that the Fermi level lies in the band, and its size is rough", "VASP supplied the band edges' small steps from the k-mesh to the true extrema, and the spin–orbit shift", "the comparison with measurements above has no II–VI crystal; in a separate one, electron barriers on ZnS, ZnTe and CdTe were nearly 0.4 eV too low"], "caution": "Some of these results are doubtful; see the notes after them.", "electron_barrier_eV": -0.01, "hole_barrier_eV": 1.25, "hse06_band_gap_eV": 1.24, "interface_energy_J_per_m2": 0.99, "interface_energy_with_no_reservoir_J_per_m2": 1.04, "values_are": "means over the cells", "cells_without_a_result": 0, "barrier_standard_error_eV": 0.1, "barrier_standard_error_is": "from these cells' scatter", "chemical_potentials_against_the_elements_eV": {"Cd": -0.57, "Te": -0.57, "V": -0.9, "Pt": -0.45}, "cells": [{"contact_face": "(001)", "contact_strains_percent": [-0.2, -1.6], "area_angstrom2": 60.9, "formula": "Cd26Pt36Te26V18", "electron_barrier_eV": -0.11, "hole_barrier_eV": 1.35, "interface_energy_J_per_m2": 0.96, "k_mesh": [4, 4, 1], "largest_force_eV_per_angstrom": 0.1, "relaxation_settled": true, "thickest_mixed_layer_angstrom": 0.0, "contact_atoms": 54, "contact_atoms_over_3.6_angstrom_from_the_semiconductors": 34, "structure_from_the_learned_potential": {"lattice_angstrom": [[4.639, 6.561, 0.0], [-4.639, 6.561, 0.0], [-3.052, 2.195, 42.747]], "species": ["Pt", "Pt", "Pt", "Pt", "Pt", "Pt", "V", "V", "V", "V", "V", "V", "Pt", "Pt", "Pt", "Pt", "Pt", "Pt", "Cd", "Te", "Cd", "Te", "Te", "Te", "Cd", "Cd", "Te", "Te", "Cd", "Cd", "Te", "Te", "Cd", "Cd", "Te", "Te", "Cd", "Cd", "Te", "Te", "Cd", "Cd", "Te", "Te", "Cd", "Cd", "Te", "Te", "Cd", "Cd", "Te", "Te", "Cd", "Cd", "Te", "Te", "Cd", "Cd", "Cd", "Cd", "Te", "Te", "Cd", "Cd", "Te", "Te", "Cd", "Cd", "Te", "Te", "Pt", "Pt", "Pt", "Pt", "Pt", "Pt", "V", "V", "V", "V", "V", "V", "Pt", "Pt", "Pt", "Pt", "Pt", "Pt", "Pt", "Pt", "Pt", "Pt", "Pt", "Pt", "V", "V", "V", "V", "V", "V", "Pt", "Pt", "Pt", "Pt", "Pt", "Pt"], "cartesian_positions_angstrom": [[2.714, 6.004, -18.526], [-1.926, 6.005, -18.524], [1.17, 10.368, -18.506], [1.171, 3.807, -18.506], [-0.368, 1.63, -18.475], [-0.37, 8.192, -18.474], [0.394, 5.988, -17.247], [0.393, 12.549, -17.245], [-1.164, 3.84, -17.204], [-1.164, 10.4, -17.202], [1.969, 8.168, -17.197], [-2.669, 8.17, -17.192], [1.122, 10.384, -15.815], [1.117, 3.822, -15.815], [2.74, 5.946, -15.802], [-1.896, 5.949, -15.801], [-0.371, 1.598, -15.756], [-0.359, 8.156, -15.754], [0.381, 12.467, -14.156], [-2.518, 8.546, -14.155], [0.383, 5.904, -14.153], [2.119, 8.55, -14.15], [-0.014, 11.514, -11.567], [-0.014, 4.952, -11.565], [2.306, 3.351, -11.518], [-2.335, 3.353, -11.516], [-2.304, 8.206, -9.288], [2.332, 8.208, -9.287], [0.017, 0.028, -9.227], [0.018, 6.586, -9.227], [0.001, 11.477, -6.96], [0.002, 4.916, -6.959], [-2.317, 9.841, -6.937], [-2.317, 3.282, -6.936], [-2.32, 8.201, -4.639], [2.32, 8.201, -4.639], [-4.639, 6.561, -4.639], [0.0, 6.561, -4.639], [0.0, 11.481, -2.32], [0.0, 4.92, -2.32], [-2.32, 9.841, -2.32], [-2.32, 3.28, -2.32], [-2.32, 8.201, 0.0], [2.32, 8.201, 0.0], [-4.639, 6.561, 0.0], [0.0, 6.561, 0.0], [0.0, 11.481, 2.32], [0.0, 4.92, 2.32], [-2.32, 9.841, 2.32], [-2.32, 3.28, 2.32], [-2.32, 8.201, 4.639], [2.32, 8.201, 4.639], [-4.639, 6.561, 4.639], [0.0, 6.561, 4.639], [0.006, 11.476, 6.958], [0.006, 4.916, 6.958], [-2.313, 9.842, 6.938], [-2.313, 3.281, 6.938], [0.028, 6.585, 9.229], [-4.611, 6.585, 9.229], [2.344, 8.204, 9.284], [-2.295, 8.204, 9.285], [-2.322, 3.354, 11.511], [2.318, 3.353, 11.511], [-0.001, 4.95, 11.567], [-0.002, 11.511, 11.567], [0.416, 12.468, 14.153], [0.417, 5.906, 14.152], [2.154, 8.55, 14.153], [-2.485, 8.549, 14.153], [-0.321, 1.603, 15.753], [-0.319, 8.162, 15.752], [-1.86, 5.959, 15.803], [2.779, 5.958, 15.803], [1.159, 3.833, 15.817], [1.159, 10.394, 15.817], [-2.626, 8.182, 17.193], [2.013, 8.181, 17.194], [-1.125, 10.406, 17.2], [-1.125, 3.846, 17.2], [-4.208, 5.994, 17.243], [0.431, 5.993, 17.244], [-0.328, 8.198, 18.471], [-0.328, 1.637, 18.471], [1.21, 3.815, 18.506], [1.21, 10.376, 18.506], [2.753, 6.012, 18.522], [-1.886, 6.012, 18.522], [-2.652, 8.198, 20.021], [-1.105, 10.379, 20.021], [0.435, 6.012, 20.026], [-4.204, 6.012, 20.027], [1.988, 8.198, 20.021], [-1.105, 3.819, 20.02], [1.212, 3.82, 21.374], [2.756, 6.007, 21.372], [-0.335, 8.194, 21.37], [-0.334, 1.634, 21.37], [1.212, 10.381, 21.374], [-1.883, 6.007, 21.372], [-2.657, 8.197, 22.719], [-1.107, 10.383, 22.722], [0.44, 6.004, 22.725], [-4.199, 6.004, 22.726], [1.982, 8.197, 22.718], [-1.106, 3.822, 22.721]]}, "structure_relaxed_in_r2scan": {"lattice_angstrom": [[4.639, 6.561, 0.0], [-4.639, 6.561, 0.0], [-3.069, 2.202, 42.713]], "species": ["Pt", "Pt", "Pt", "Pt", "Pt", "Pt", "V", "V", "V", "V", "V", "V", "Pt", "Pt", "Pt", "Pt", "Pt", "Pt", "Cd", "Te", "Cd", "Te", "Te", "Te", "Cd", "Cd", "Te", "Te", "Cd", "Cd", "Te", "Te", "Cd", "Cd", "Te", "Te", "Cd", "Cd", "Te", "Te", "Cd", "Cd", "Te", "Te", "Cd", "Cd", "Te", "Te", "Cd", "Cd", "Te", "Te", "Cd", "Cd", "Te", "Te", "Cd", "Cd", "Cd", "Cd", "Te", "Te", "Cd", "Cd", "Te", "Te", "Cd", "Cd", "Te", "Te", "Pt", "Pt", "Pt", "Pt", "Pt", "Pt", "V", "V", "V", "V", "V", "V", "Pt", "Pt", "Pt", "Pt", "Pt", "Pt", "Pt", "Pt", "Pt", "Pt", "Pt", "Pt", "V", "V", "V", "V", "V", "V", "Pt", "Pt", "Pt", "Pt", "Pt", "Pt"], "cartesian_positions_angstrom": [[2.72, 6.015, -18.523], [-1.918, 6.014, -18.523], [1.21, 10.362, -18.514], [1.209, 3.802, -18.513], [-0.361, 1.636, -18.46], [-0.361, 8.196, -18.46], [0.371, 5.95, -17.228], [0.372, 12.512, -17.229], [-1.094, 3.899, -17.186], [-1.094, 10.46, -17.187], [1.972, 8.164, -17.243], [-2.668, 8.164, -17.243], [1.199, 10.378, -15.842], [1.2, 3.815, -15.842], [2.738, 6.007, -15.799], [-1.904, 6.01, -15.799], [-0.336, 1.632, -15.76], [-0.334, 8.192, -15.759], [0.33, 12.35, -14.195], [-2.55, 8.489, -14.177], [0.33, 5.788, -14.197], [2.088, 8.491, -14.177], [-0.016, 11.476, -11.532], [-0.016, 4.916, -11.532], [2.302, 3.302, -11.557], [-2.337, 3.303, -11.556], [-2.307, 8.18, -9.273], [2.331, 8.18, -9.273], [0.014, -0.004, -9.235], [0.014, 6.556, -9.235], [0.003, 11.468, -6.936], [0.003, 4.907, -6.936], [-2.317, 9.828, -6.967], [-2.318, 3.268, -6.967], [-2.32, 8.201, -4.639], [2.32, 8.201, -4.639], [-4.639, 6.561, -4.639], [0.0, 6.561, -4.639], [0.0, 11.481, -2.32], [0.0, 4.92, -2.32], [-2.32, 9.841, -2.32], [-2.32, 3.28, -2.32], [-2.32, 8.201, 0.0], [2.32, 8.201, 0.0], [-4.639, 6.561, 0.0], [0.0, 6.561, 0.0], [0.0, 11.481, 2.32], [0.0, 4.92, 2.32], [-2.32, 9.841, 2.32], [-2.32, 3.28, 2.32], [-2.32, 8.201, 4.639], [2.32, 8.201, 4.639], [-4.639, 6.561, 4.639], [0.0, 6.561, 4.639], [0.005, 11.47, 6.938], [0.005, 4.91, 6.938], [-2.315, 9.831, 6.966], [-2.315, 3.27, 6.966], [0.019, 6.561, 9.236], [-4.62, 6.561, 9.236], [2.335, 8.185, 9.274], [-2.304, 8.185, 9.274], [-2.329, 3.31, 11.556], [2.31, 3.31, 11.556], [-0.008, 4.924, 11.536], [-0.008, 11.485, 11.536], [0.352, 12.364, 14.197], [0.352, 5.802, 14.197], [2.116, 8.502, 14.184], [-2.522, 8.502, 14.184], [-0.304, 1.65, 15.764], [-0.303, 8.21, 15.764], [-1.883, 6.034, 15.796], [2.756, 6.033, 15.796], [1.229, 3.834, 15.846], [1.228, 10.395, 15.846], [-2.636, 8.189, 17.251], [2.003, 8.189, 17.251], [-1.067, 10.48, 17.189], [-1.067, 3.919, 17.189], [-4.248, 5.965, 17.231], [0.391, 5.964, 17.231], [-0.331, 8.214, 18.464], [-0.331, 1.654, 18.465], [1.236, 3.823, 18.519], [1.236, 10.383, 18.519], [2.743, 6.034, 18.523], [-1.896, 6.034, 18.523], [-2.648, 8.211, 19.997], [-1.1, 10.393, 20.028], [0.436, 6.025, 20.023], [-4.203, 6.025, 20.023], [1.991, 8.211, 19.997], [-1.1, 3.833, 20.028], [1.22, 3.837, 21.367], [2.759, 6.021, 21.356], [-0.337, 8.204, 21.355], [-0.337, 1.643, 21.355], [1.22, 10.398, 21.367], [-1.88, 6.021, 21.356], [-2.656, 8.21, 22.685], [-1.1, 10.397, 22.717], [0.444, 6.02, 22.704], [-4.195, 6.02, 22.703], [1.983, 8.21, 22.686], [-1.1, 3.836, 22.717]]}}, {"contact_face": "(001)", "contact_strains_percent": [-0.2, -1.6], "area_angstrom2": 91.3, "formula": "Cd39Pt54Te41V27", "electron_barrier_eV": 0.09, "hole_barrier_eV": 1.15, "interface_energy_J_per_m2": 1.01, "k_mesh": [4, 2, 1], "largest_force_eV_per_angstrom": 0.05, "relaxation_settled": true, "thickest_mixed_layer_angstrom": 0.0, "contact_atoms": 81, "contact_atoms_over_3.6_angstrom_from_the_semiconductors": 51, "structure_from_the_learned_potential": {"lattice_angstrom": [[4.639, 6.561, 0.0], [-9.278, 6.561, 0.0], [0.517, -1.465, 43.113]], "species": ["Pt", "Pt", "Pt", "Pt", "Pt", "Pt", "Pt", "Pt", "Pt", "V", "V", "V", "V", "V", "V", "V", "V", "V", "Pt", "Pt", "Pt", "Pt", "Pt", "Pt", "Pt", "Pt", "Pt", "Te", "Te", "Te", "Cd", "Cd", "Cd", "Te", "Te", "Te", "Cd", "Te", "Cd", "Cd", "Te", "Te", "Cd", "Cd", "Cd", "Te", "Te", "Te", "Te", "Cd", "Cd", "Cd", "Te", "Te", "Te", "Cd", "Cd", "Cd", "Te", "Te", "Te", "Cd", "Cd", "Cd", "Te", "Te", "Te", "Cd", "Cd", "Cd", "Te", "Te", "Te", "Cd", "Cd", "Cd", "Te", "Te", "Te", "Cd", "Cd", "Cd", "Te", "Te", "Te", "Cd", "Cd", "Cd", "Te", "Cd", "Cd", "Cd", "Te", "Te", "Cd", "Cd", "Te", "Cd", "Te", "Te", "Te", "Cd", "Cd", "Cd", "Te", "Te", "Te", "Pt", "Pt", "Pt", "Pt", "Pt", "Pt", "Pt", "Pt", "Pt", "V", "V", "V", "V", "V", "V", "V", "V", "V", "Pt", "Pt", "Pt", "Pt", "Pt", "Pt", "Pt", "Pt", "Pt", "Pt", "Pt", "Pt", "Pt", "Pt", "Pt", "Pt", "Pt", "Pt", "V", "V", "V", "V", "V", "V", "V", "V", "V", "Pt", "Pt", "Pt", "Pt", "Pt", "Pt", "Pt", "Pt", "Pt"], "cartesian_positions_angstrom": [[-5.399, 10.989, -18.727], [1.301, 5.148, -18.732], [-1.28, 5.916, -18.716], [-6.418, 7.363, -18.661], [-2.3, 2.275, -18.658], [0.271, 1.557, -18.657], [-3.843, 6.64, -18.657], [-2.816, 10.298, -18.66], [-0.235, 9.549, -18.641], [0.586, 7.306, -17.463], [-8.28, 5.931, -17.442], [-7.176, 9.505, -17.425], [-2.076, 8.153, -17.416], [3.12, 6.599, -17.425], [-0.538, 3.767, -17.408], [-5.597, 5.18, -17.401], [-3.085, 4.431, -17.367], [-4.614, 8.823, -17.346], [-1.196, 6.008, -16.038], [-5.383, 11.008, -16.037], [1.306, 5.107, -16.031], [-2.328, 2.097, -15.973], [-3.817, 6.695, -15.934], [0.253, 1.548, -15.931], [-6.483, 7.219, -15.931], [-2.754, 10.506, -15.93], [-0.301, 9.377, -15.885], [-2.769, 4.407, -14.651], [-7.002, 9.524, -14.524], [-2.437, 8.426, -14.3], [-3.873, 12.426, -14.203], [-5.585, 5.343, -14.154], [0.504, 6.965, -14.12], [-1.437, 1.296, -13.547], [0.013, 5.296, -11.704], [-4.461, 11.452, -11.58], [-2.116, 3.398, -11.566], [-4.739, 4.716, -11.515], [2.282, 3.665, -11.513], [-2.364, 9.609, -11.342], [-6.971, 8.31, -9.404], [-2.268, 1.724, -9.26], [-4.798, 6.489, -9.287], [-9.253, 6.623, -9.296], [0.092, 6.594, -9.2], [-2.386, 7.99, -9.12], [-4.689, 4.896, -6.951], [-4.64, 11.517, -6.996], [0.038, 4.908, -6.945], [-2.368, 9.835, -6.936], [-6.924, 9.822, -6.96], [-2.315, 3.326, -6.909], [-2.32, 8.201, -4.639], [-6.959, 8.201, -4.639], [-2.32, 1.64, -4.639], [-4.639, 6.561, -4.639], [-9.278, 6.561, -4.639], [0.0, 6.561, -4.639], [-4.639, 4.92, -2.32], [-4.639, 11.481, -2.32], [0.0, 4.92, -2.32], [-2.32, 9.841, -2.32], [-6.959, 9.841, -2.32], [-2.32, 3.28, -2.32], [-2.32, 8.201, 0.0], [-6.959, 8.201, 0.0], [-2.32, 1.64, 0.0], [-4.639, 6.561, 0.0], [-9.278, 6.561, 0.0], [0.0, 6.561, 0.0], [-4.639, 4.92, 2.32], [-4.639, 11.481, 2.32], [0.0, 4.92, 2.32], [-2.32, 9.841, 2.32], [-6.959, 9.841, 2.32], [-2.32, 3.28, 2.32], [-2.32, 8.201, 4.639], [-6.959, 8.201, 4.639], [-2.32, 1.64, 4.639], [-4.639, 6.561, 4.639], [-9.278, 6.561, 4.639], [0.0, 6.561, 4.639], [-4.6, 4.905, 6.942], [-4.689, 11.456, 6.95], [-0.001, 4.955, 6.995], [-2.315, 9.886, 6.912], [-7.008, 9.835, 6.939], [-2.284, 3.26, 6.963], [-7.026, 7.989, 9.118], [-4.551, 6.59, 9.198], [0.024, 6.618, 9.301], [4.48, 6.488, 9.289], [-2.27, 8.277, 9.256], [-2.334, 1.746, 9.401], [-6.996, 9.609, 11.339], [-2.354, 3.673, 11.499], [-4.733, 11.273, 11.512], [-2.11, 9.953, 11.558], [0.182, 4.888, 11.581], [-4.626, 5.295, 11.703], [-1.437, 7.851, 13.539], [-4.136, 6.972, 14.123], [3.698, 5.341, 14.153], [0.776, 5.866, 14.204], [-7.06, 8.416, 14.295], [-2.371, 2.97, 14.518], [-2.764, 10.965, 14.644], [-4.925, 9.393, 15.884], [0.261, 8.108, 15.926], [1.89, 3.934, 15.924], [2.803, 7.224, 15.923], [-8.45, 6.694, 15.929], [-2.318, 8.655, 15.968], [-3.326, 5.113, 16.027], [-0.739, 4.442, 16.031], [-5.832, 5.999, 16.036], [0.031, 2.258, 17.344], [-3.08, 10.989, 17.366], [3.678, 5.179, 17.393], [-5.164, 3.759, 17.403], [-6.702, 8.146, 17.409], [-1.512, 6.594, 17.418], [-2.542, 2.945, 17.423], [1.01, 5.924, 17.43], [-4.056, 7.309, 17.458], [-4.869, 9.548, 18.636], [-8.479, 6.633, 18.652], [0.273, 8.107, 18.653], [-2.297, 8.832, 18.652], [1.827, 3.731, 18.653], [2.864, 7.357, 18.655], [-5.915, 5.908, 18.714], [-0.755, 4.425, 18.718], [-3.334, 5.147, 18.726], [0.027, 2.248, 20.197], [3.63, 5.172, 20.193], [-6.674, 8.105, 20.192], [-2.56, 2.961, 20.213], [1.053, 5.913, 20.199], [-5.144, 3.704, 20.216], [-1.522, 6.647, 20.204], [-3.08, 10.998, 20.217], [-4.096, 7.374, 20.206], [2.862, 7.353, 21.546], [1.824, 3.716, 21.55], [-8.48, 6.628, 21.543], [0.276, 8.088, 21.562], [-0.754, 4.445, 21.554], [-2.304, 8.824, 21.57], [-3.322, 5.167, 21.559], [-4.878, 9.545, 21.555], [-5.899, 5.897, 21.55], [0.009, 2.246, 22.896], [3.632, 5.185, 22.904], [-6.686, 8.061, 22.886], [-2.565, 2.976, 22.9], [1.056, 5.912, 22.902], [-5.133, 3.714, 22.92], [-1.523, 6.645, 22.91], [-3.071, 11.017, 22.914], [-4.1, 7.346, 22.909]]}, "structure_relaxed_in_r2scan": {"lattice_angstrom": [[4.639, 6.561, 0.0], [-9.278, 6.561, 0.0], [0.527, -1.457, 43.084]], "species": ["Pt", "Pt", "Pt", "Pt", "Pt", "Pt", "Pt", "Pt", "Pt", "V", "V", "V", "V", "V", "V", "V", "V", "V", "Pt", "Pt", "Pt", "Pt", "Pt", "Pt", "Pt", "Pt", "Pt", "Te", "Te", "Te", "Cd", "Cd", "Cd", "Te", "Te", "Te", "Cd", "Te", "Cd", "Cd", "Te", "Te", "Cd", "Cd", "Cd", "Te", "Te", "Te", "Te", "Cd", "Cd", "Cd", "Te", "Te", "Te", "Cd", "Cd", "Cd", "Te", "Te", "Te", "Cd", "Cd", "Cd", "Te", "Te", "Te", "Cd", "Cd", "Cd", "Te", "Te", "Te", "Cd", "Cd", "Cd", "Te", "Te", "Te", "Cd", "Cd", "Cd", "Te", "Te", "Te", "Cd", "Cd", "Cd", "Te", "Cd", "Cd", "Cd", "Te", "Te", "Cd", "Cd", "Te", "Cd", "Te", "Te", "Te", "Cd", "Cd", "Cd", "Te", "Te", "Te", "Pt", "Pt", "Pt", "Pt", "Pt", "Pt", "Pt", "Pt", "Pt", "V", "V", "V", "V", "V", "V", "V", "V", "V", "Pt", "Pt", "Pt", "Pt", "Pt", "Pt", "Pt", "Pt", "Pt", "Pt", "Pt", "Pt", "Pt", "Pt", "Pt", "Pt", "Pt", "Pt", "V", "V", "V", "V", "V", "V", "V", "V", "V", "Pt", "Pt", "Pt", "Pt", "Pt", "Pt", "Pt", "Pt", "Pt"], "cartesian_positions_angstrom": [[-5.397, 10.993, -18.73], [1.307, 5.155, -18.732], [-1.276, 5.896, -18.728], [-6.425, 7.338, -18.654], [-2.306, 2.245, -18.644], [0.26, 1.519, -18.656], [-3.841, 6.615, -18.654], [-2.816, 10.288, -18.65], [-0.24, 9.54, -18.628], [0.603, 7.297, -17.421], [-8.285, 5.928, -17.39], [-7.17, 9.492, -17.462], [-2.058, 8.113, -17.431], [3.12, 6.57, -17.362], [-0.543, 3.76, -17.447], [-5.616, 5.175, -17.358], [-3.096, 4.43, -17.402], [-4.601, 8.81, -17.365], [-1.196, 5.969, -16.053], [-5.401, 10.963, -16.044], [1.292, 5.037, -16.034], [-2.306, 2.123, -15.958], [-3.801, 6.69, -15.954], [0.292, 1.648, -15.944], [-6.449, 7.285, -15.943], [-2.77, 10.449, -15.937], [-0.289, 9.414, -15.901], [-2.82, 4.418, -14.654], [-7.035, 9.552, -14.474], [-2.379, 8.423, -14.282], [-3.922, 12.438, -14.283], [-5.634, 5.404, -14.147], [0.541, 6.919, -14.164], [-1.445, 1.313, -13.533], [0.008, 5.303, -11.672], [-4.452, 11.466, -11.571], [-2.128, 3.405, -11.616], [-4.738, 4.726, -11.494], [2.289, 3.688, -11.505], [-2.358, 9.601, -11.402], [-6.976, 8.312, -9.4], [-2.265, 1.729, -9.276], [-4.8, 6.497, -9.284], [-9.258, 6.613, -9.297], [0.091, 6.607, -9.193], [-2.388, 8.006, -9.137], [-4.682, 4.898, -6.943], [-4.639, 11.514, -6.982], [0.036, 4.913, -6.933], [-2.363, 9.831, -6.957], [-6.929, 9.823, -6.974], [-2.312, 3.314, -6.934], [-2.32, 8.201, -4.639], [-6.959, 8.201, -4.639], [-2.32, 1.64, -4.639], [-4.639, 6.561, -4.639], [-9.278, 6.561, -4.639], [0.0, 6.561, -4.639], [-4.639, 4.92, -2.32], [-4.639, 11.481, -2.32], [0.0, 4.92, -2.32], [-2.32, 9.841, -2.32], [-6.959, 9.841, -2.32], [-2.32, 3.28, -2.32], [-2.32, 8.201, 0.0], [-6.959, 8.201, 0.0], [-2.32, 1.64, 0.0], [-4.639, 6.561, 0.0], [-9.278, 6.561, 0.0], [0.0, 6.561, 0.0], [-4.639, 4.92, 2.32], [-4.639, 11.481, 2.32], [0.0, 4.92, 2.32], [-2.32, 9.841, 2.32], [-6.959, 9.841, 2.32], [-2.32, 3.28, 2.32], [-2.32, 8.201, 4.639], [-6.959, 8.201, 4.639], [-2.32, 1.64, 4.639], [-4.639, 6.561, 4.639], [-9.278, 6.561, 4.639], [0.0, 6.561, 4.639], [-4.602, 4.912, 6.934], [-4.68, 11.458, 6.944], [0.002, 4.953, 6.982], [-2.311, 9.873, 6.936], [-7.0, 9.831, 6.958], [-2.289, 3.261, 6.976], [-7.024, 8.004, 9.138], [-4.546, 6.603, 9.196], [0.023, 6.611, 9.298], [4.481, 6.495, 9.288], [-2.263, 8.287, 9.277], [-2.335, 1.75, 9.402], [-6.99, 9.6, 11.403], [-2.348, 3.688, 11.506], [-4.734, 11.286, 11.498], [-2.126, 9.959, 11.621], [0.191, 4.902, 11.571], [-4.63, 5.3, 11.676], [-1.446, 7.865, 13.536], [-4.1, 6.918, 14.17], [3.651, 5.4, 14.154], [0.722, 5.875, 14.283], [-7.007, 8.42, 14.293], [-2.395, 2.988, 14.473], [-2.819, 10.973, 14.657], [-4.914, 9.421, 15.902], [0.304, 8.202, 15.953], [1.878, 3.893, 15.935], [2.84, 7.286, 15.95], [-8.432, 6.687, 15.963], [-2.294, 8.679, 15.963], [-3.337, 5.036, 16.038], [-0.756, 4.394, 16.042], [-5.829, 5.956, 16.061], [0.048, 2.248, 17.366], [-3.088, 10.991, 17.416], [3.67, 5.18, 17.368], [-5.169, 3.759, 17.456], [-6.682, 8.109, 17.426], [-1.506, 6.57, 17.365], [-2.523, 2.932, 17.467], [1.003, 5.931, 17.392], [-4.031, 7.298, 17.415], [-4.869, 9.533, 18.623], [-8.47, 6.622, 18.671], [0.271, 8.078, 18.67], [-2.296, 8.802, 18.649], [1.832, 3.722, 18.64], [2.865, 7.337, 18.668], [-5.903, 5.902, 18.74], [-0.749, 4.436, 18.723], [-3.322, 5.161, 18.735], [0.033, 2.25, 20.183], [3.628, 5.147, 20.18], [-6.671, 8.112, 20.182], [-2.553, 2.958, 20.196], [1.055, 5.896, 20.198], [-5.14, 3.689, 20.206], [-1.517, 6.639, 20.215], [-3.081, 10.976, 20.195], [-4.089, 7.381, 20.214], [2.872, 7.343, 21.517], [1.829, 3.714, 21.547], [-8.477, 6.623, 21.523], [0.289, 8.079, 21.544], [-0.763, 4.439, 21.551], [-2.302, 8.819, 21.574], [-3.318, 5.163, 21.548], [-4.878, 9.535, 21.558], [-5.891, 5.889, 21.532], [0.015, 2.232, 22.881], [3.641, 5.184, 22.877], [-6.682, 8.05, 22.882], [-2.562, 2.961, 22.889], [1.064, 5.919, 22.887], [-5.129, 3.706, 22.905], [-1.52, 6.645, 22.912], [-3.062, 11.016, 22.886], [-4.096, 7.337, 22.908]]}}], "notes_on_the_results": {"notes": ["at electron barriers under 0.12 eV the Fermi level is inside r²SCAN's own conduction band, whose electrons may hold the barrier up", "the search could add or remove atoms at the chemical potentials given, as if from a reservoir, and the interface energy includes what that gained; had the two crystals been their only source, with pure elements left over, the same cells would give 1.04 J/m², or less if those elements reacted in turn", "the calculated gap is 0.2 to 0.4 eV narrower than the measured one"]}, "run_times": ["structure search with the learned potential PET-MAD, 3 runs (106 to 161 atoms): 725 to 1,227 s each on 16 vCPUs (AMD EPYC).", "r²SCAN relaxation in our DFT code, 2 runs (106 to 161 atoms): 110 to 466 s each on 16 vCPUs (AMD EPYC).", "r²SCAN single point in our DFT code (106 atoms): 1,294 s on 16 vCPUs (AMD EPYC).", "r²SCAN single point in our DFT code (161 atoms): 166 s on 60 vCPUs (AMD EPYC)."]}